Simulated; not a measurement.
{"material": "amorphous SiO₂/largely crystalline HfO₂ with an oxide layer of 75% Rb and 25% Ga", "family": "dipole layers between amorphous silica and largely crystalline hafnia", "design": {"dopant": "Ga", "codopant": "Rb", "share": 75}, "added_cations_1e14_per_cm2": {"Ga": 1.81, "Rb": 5.44}, "method": "Learned potentials made this structure. NEP89 quenched the two films, and PET-MAD relaxed them, and then, with every mass set to 25 u, melted the middle of the stack at 5000 K, held it at 3200 K for 4.5 ps, cooled it to 1400 K in 9 ps and then to 100 K, and relaxed it. r²SCAN at 500 eV (PAW, Γ point, dipole correction) then relaxed it for up to 12 steps, towards 0.12 eV/Å. Atoms tagged 0 stayed where the potentials put them, and those tagged 2 moved as one body. The undoped stacks' and crystalline oxides' values were calculated beforehand in the DFT code, with the same PAW files. A threshold shift is the vacuum step of a blank, which is the same stack with a layer of HfO₂, less this stack's.", "check_against_measurements": "This method missed its check: for six elements, differences between mean shifts were 0.32 V off, where 0.25 was allowed and predicting no change gives 0.44. That supports a large change's direction, and not its size. The other quantities are unchecked. No measured shift was compared for Ga. No measured shift was compared for Rb.", "limits": "There is no silicon channel, gate metal or fixed charge, and the layer was put at the interface by hand. The potentials have no explicit long-range electrostatics. PET-MAD's energies favour large dipoles more than r²SCAN's do, so it probably exaggerates differences between layers. The slab's free faces can set its gap. The melt's height is fixed by an assumed volume for each oxide, which the added thickness mostly repeats.", "note": "This is one small glass. Its step scatters from glass to glass by 0.6 to 1.2 V, depending on the layer, so only the mean of many is a prediction. A state's shares are as the DFT code divides it among the atoms, and another division would give other shares.", "zero_of_the_shifts": "The blank only adds HfO₂ to HfO₂, which should shift nothing, yet its vacuum step lies 0.26 ± 0.05 V from that of the stack with no layer, for an unknown cause. So the zero of these shifts is unsure by about that much, and those from the blank were mostly more negative than the measured ones.", "threshold_shift_of_all_cells_V": {"mean": -1.394, "standard_error": 0.114, "cells": 125, "mean_from_the_stack_with_no_layer": -1.127}, "r2SCAN": {"vacuum_step_hafnia_less_silica_eV": -1.162, "slab_gap_eV": 2.823, "highest_filled_state_shares": {"O": 0.94, "Si": 0.05, "Hf": 0.0, "Rb": 0.01, "Ga": 0.0}, "lowest_empty_state_shares": {"O": 0.5, "Si": 0.07, "Hf": 0.12, "Rb": 0.28, "Ga": 0.03}, "threshold_shift_V": 0.155, "largest_force_left_eV_per_angstrom": 0.075, "dopants": {"Ga": {"effective_coordination_number": 4.23, "oxygen_bond_angstrom": 1.884, "share_of_its_oxygens_on_Si": 0.67, "share_of_its_oxygens_on_Hf": 0.44}, "Rb": {"effective_coordination_number": 4.07, "oxygen_bond_angstrom": 2.779, "share_of_its_oxygens_on_Si": 0.72, "share_of_its_oxygens_on_Hf": 0.44}}, "Si_O_Si_bridges": 41, "oxygens_on_one_Si": 13, "O_O_bonds": 0}, "structure_from_the_learned_potentials": {"cell_angstrom": [10.5, 10.5, 29.0], "elements": "O Si O Si O O O O O O Si O Si O O O O Si O Si O O O Si O O Si O O O O Si Si Si O O Si O Si O O O O O O O Si Si Si O Si O Si Si O Si O O O O Si O Si Si O O O O O O Si O O Hf O O Hf Hf Hf Hf O Hf O O Hf O Hf Hf Hf Hf O Hf O O O Hf O O Hf Hf O O O O O O O O O O O Hf Hf O O O O O Hf O Hf Hf O Hf Hf O O O Hf O O O O O O O Hf O O O O O O O Rb Rb Rb O O Rb Ga Rb O Rb O O Ga O", "tags": "01110011101001001010010001100110000011100011000111010000011110111111101121121222211212222111122112211222212212121121222121121112222112111112121111111111111111", "positions_angstrom": [[3.092, 1.121, 7.586], [10.042, 0.3, 12.635], [7.146, 3.468, 10.318], [8.929, 9.903, 9.997], [2.183, 6.984, 5.795], [3.866, 6.94, 7.835], [6.27, 1.327, 9.2], [9.735, 8.584, 9.361], [1.738, 2.313, 9.537], [9.058, 6.115, 8.504], [3.595, 3.857, 12.622], [5.565, 9.463, 7.428], [1.804, 0.98, 8.552], [0.387, 6.44, 10.659], [3.583, 2.873, 5.772], [0.832, 9.074, 6.433], [8.784, 1.047, 9.794], [8.568, 6.41, 6.994], [1.739, 10.235, 9.504], [7.041, 9.083, 7.989], [3.903, 4.361, 8.069], [0.391, 9.762, 13.635], [1.005, 6.893, 8.106], [4.42, 4.039, 6.555], [9.868, 6.897, 6.104], [7.245, 0.801, 16.206], [5.869, 0.316, 10.411], [9.535, 0.22, 5.425], [8.294, 2.97, 8.055], [5.009, 2.173, 16.448], [2.516, 5.19, 12.441], [8.001, 0.454, 5.958], [0.483, 0.132, 6.16], [3.167, 1.306, 5.981], [6.786, 10.088, 5.22], [8.024, 4.979, 6.371], [1.568, 5.311, 11.038], [7.001, 9.902, 14.158], [6.171, 4.712, 10.896], [7.524, 7.674, 7.236], [7.779, 2.079, 5.779], [0.487, 0.898, 7.607], [7.325, 9.332, 9.64], [9.346, 9.997, 15.625], [7.997, 10.326, 7.487], [5.934, 3.531, 6.761], [3.774, 6.914, 6.191], [7.652, 2.23, 9.373], [1.436, 2.422, 11.103], [0.591, 1.259, 11.844], [7.532, 3.424, 6.703], [5.367, 5.656, 9.75], [3.947, 5.738, 8.942], [5.308, 9.598, 5.831], [4.627, 8.132, 5.479], [0.841, 7.464, 6.583], [4.285, 0.281, 5.413], [6.449, 2.651, 14.198], [4.738, 9.791, 10.511], [9.298, 9.776, 11.573], [5.297, 3.207, 15.225], [4.343, 5.45, 5.727], [10.277, 7.021, 9.203], [7.716, 9.876, 15.631], [7.025, 5.643, 11.811], [9.782, 7.511, 14.932], [0.72, 3.927, 11.145], [2.703, 5.7, 9.964], [6.594, 0.822, 11.726], [1.712, 0.873, 5.348], [10.488, 8.982, 15.075], [4.891, 4.028, 11.702], [3.641, 3.25, 21.773], [6.476, 8.498, 18.447], [2.462, 1.487, 20.162], [8.842, 8.497, 23.728], [1.188, 8.626, 18.253], [10.138, 3.246, 23.356], [2.227, 8.498, 22.255], [4.89, 3.246, 23.357], [6.362, 10.246, 21.966], [6.376, 1.339, 17.948], [8.114, 5.292, 16.236], [8.891, 6.745, 21.77], [9.102, 10.287, 19.7], [8.841, 1.499, 23.728], [10.138, 6.745, 23.356], [10.14, 10.245, 23.357], [7.475, 1.496, 22.252], [1.121, 4.996, 18.555], [4.994, 8.442, 19.886], [3.782, 3.264, 19.671], [7.344, 3.216, 18.073], [8.89, 10.245, 21.77], [3.592, 8.499, 23.731], [6.585, 5.134, 17.648], [1.24, 8.826, 16.096], [3.592, 5.003, 23.732], [2.226, 4.999, 22.256], [3.91, 6.704, 19.486], [5.237, 6.881, 17.856], [0.782, 4.996, 23.778], [3.592, 1.499, 23.73], [8.842, 4.998, 23.728], [1.113, 6.748, 21.967], [2.504, 5.034, 20.119], [8.892, 3.246, 21.769], [6.035, 8.495, 23.776], [10.214, 1.568, 20.051], [6.364, 3.246, 21.967], [10.334, 6.679, 17.807], [4.89, 10.245, 23.357], [1.102, 1.556, 18.655], [7.74, 8.442, 20.156], [6.034, 1.496, 23.779], [7.76, 6.822, 18.204], [1.113, 3.246, 21.969], [1.113, 10.248, 21.968], [7.476, 4.996, 22.252], [7.701, 1.558, 20.086], [2.225, 1.498, 22.256], [9.098, 6.739, 19.708], [10.256, 8.469, 19.714], [7.475, 8.497, 22.253], [3.866, 10.209, 19.567], [2.376, 3.286, 18.194], [4.905, 1.617, 19.419], [3.641, 10.248, 21.772], [4.889, 6.746, 23.356], [6.362, 6.746, 21.965], [3.642, 6.749, 21.772], [2.379, 6.692, 18.116], [7.64, 10.226, 18.387], [0.784, 8.497, 23.78], [10.477, 10.412, 18.144], [2.481, 8.526, 19.957], [8.844, 3.255, 19.643], [7.76, 4.996, 20.076], [10.367, 3.262, 18.122], [0.784, 1.496, 23.78], [5.562, 4.624, 15.985], [6.034, 4.995, 23.778], [4.958, 4.793, 19.193], [2.443, 10.38, 18.136], [8.99, 5.054, 13.299], [2.466, 8.765, 11.309], [3.455, 6.354, 15.568], [8.99, 1.287, 13.349], [10.293, 5.057, 19.968], [6.46, 8.127, 12.169], [7.13, 1.117, 13.443], [3.573, 0.028, 15.573], [2.756, 2.584, 12.061], [9.13, 2.686, 15.77], [7.386, 8.448, 16.368], [5.158, 10.051, 17.922], [8.844, 6.925, 16.466], [3.976, 3.608, 14.196]]}, "structure_after_r2SCAN": {"cell_angstrom": [10.5, 10.5, 29.0], "elements": "O Si O Si O O O O O O Si O Si O O O O Si O Si O O O Si O O Si O O O O Si Si Si O O Si O Si O O O O O O O Si Si Si O Si O Si Si O Si O O O O Si O Si Si O O O O O O Si O O Hf O O Hf Hf Hf Hf O Hf O O Hf O Hf Hf Hf Hf O Hf O O O Hf O O Hf Hf O O O O O O O O O O O Hf Hf O O O O O Hf O Hf Hf O Hf Hf O O O Hf O O O O O O O Hf O O O O O O O Rb Rb Rb O O Rb Ga Rb O Rb O O Ga O", "tags": "01110011101001001010010001100110000011100011000111010000011110111111101121121222211212222111122112211222212212121121222121121112222112111112121111111111111111", "positions_angstrom": [[3.092, 1.121, 7.586], [9.867, 0.505, 12.486], [7.076, 3.543, 10.266], [8.839, 9.908, 9.949], [2.183, 6.984, 5.795], [3.866, 6.94, 7.835], [6.174, 1.404, 9.124], [9.751, 8.642, 9.329], [1.731, 2.376, 9.44], [9.058, 6.115, 8.504], [3.468, 3.96, 12.541], [5.565, 9.463, 7.428], [1.804, 0.98, 8.552], [0.356, 6.545, 10.642], [3.583, 2.873, 5.772], [0.832, 9.074, 6.433], [8.653, 1.06, 9.784], [8.568, 6.41, 6.994], [1.765, 10.279, 9.542], [7.041, 9.083, 7.989], [3.903, 4.361, 8.069], [0.285, 10.055, 13.493], [1.005, 6.893, 8.106], [4.42, 4.039, 6.555], [9.868, 6.897, 6.104], [7.101, 1.148, 15.975], [5.588, 0.622, 10.415], [9.535, 0.22, 5.425], [8.294, 2.97, 8.055], [4.866, 2.503, 16.345], [2.401, 5.289, 12.38], [8.001, 0.454, 5.958], [0.483, 0.132, 6.16], [3.167, 1.306, 5.981], [6.786, 10.088, 5.22], [8.024, 4.979, 6.371], [1.511, 5.393, 10.96], [6.82, 10.206, 13.962], [6.11, 4.758, 10.899], [7.524, 7.674, 7.236], [7.779, 2.079, 5.779], [0.487, 0.898, 7.607], [7.325, 9.246, 9.603], [9.185, 10.287, 15.43], [7.997, 10.326, 7.487], [5.934, 3.531, 6.761], [3.774, 6.914, 6.191], [7.582, 2.276, 9.36], [1.351, 2.523, 10.981], [0.421, 1.407, 11.655], [7.532, 3.424, 6.703], [5.357, 5.715, 9.741], [3.947, 5.738, 8.942], [5.308, 9.598, 5.831], [4.627, 8.132, 5.479], [0.841, 7.464, 6.583], [4.285, 0.281, 5.413], [6.308, 2.995, 14.095], [4.649, 9.918, 10.505], [9.162, 9.849, 11.537], [5.146, 3.514, 15.112], [4.343, 5.45, 5.727], [10.257, 7.077, 9.17], [7.551, 10.202, 15.427], [6.928, 5.676, 11.856], [9.616, 7.825, 14.705], [0.648, 4.025, 10.996], [2.674, 5.732, 9.919], [6.224, 1.265, 11.694], [1.712, 0.873, 5.348], [10.335, 9.279, 14.891], [4.773, 4.091, 11.628], [3.442, 3.614, 21.486], [6.29, 8.844, 18.206], [2.271, 1.855, 19.871], [8.643, 8.86, 23.44], [1.028, 8.969, 18.006], [9.94, 3.609, 23.068], [2.028, 8.862, 21.967], [4.692, 3.61, 23.07], [6.163, 10.61, 21.678], [6.256, 1.681, 17.769], [7.906, 5.644, 15.982], [8.692, 7.108, 21.482], [8.952, 10.632, 19.424], [8.642, 1.862, 23.44], [9.939, 7.109, 23.068], [9.941, 10.608, 23.069], [7.276, 1.859, 21.964], [0.942, 5.348, 18.272], [4.801, 8.8, 19.632], [3.6, 3.615, 19.386], [7.205, 3.572, 17.809], [8.692, 10.608, 21.483], [3.394, 8.862, 23.443], [6.423, 5.487, 17.438], [1.101, 9.119, 15.881], [3.393, 5.366, 23.444], [2.027, 5.362, 21.968], [3.724, 7.057, 19.223], [5.065, 7.228, 17.616], [0.584, 5.36, 23.49], [3.393, 1.863, 23.443], [8.643, 5.361, 23.441], [0.914, 7.111, 21.679], [2.311, 5.384, 19.835], [8.693, 3.61, 21.482], [5.836, 8.859, 23.488], [10.03, 1.938, 19.751], [6.165, 3.609, 21.679], [10.156, 7.024, 17.543], [4.691, 10.609, 23.069], [0.93, 1.917, 18.362], [7.559, 8.789, 19.886], [5.835, 1.859, 23.491], [7.592, 7.18, 17.948], [0.914, 3.61, 21.681], [0.914, 10.612, 21.68], [7.278, 5.359, 21.965], [7.513, 1.908, 19.78], [2.026, 1.861, 21.968], [8.926, 7.094, 19.438], [10.082, 8.815, 19.448], [7.276, 8.86, 21.965], [3.693, 10.579, 19.296], [2.209, 3.649, 17.896], [4.737, 1.97, 19.196], [3.442, 10.611, 21.484], [4.69, 7.109, 23.068], [6.163, 7.109, 21.678], [3.443, 7.112, 21.484], [2.214, 7.038, 17.839], [7.512, 10.54, 18.111], [0.585, 8.86, 23.492], [10.331, 10.755, 17.885], [2.298, 8.881, 19.686], [8.685, 3.621, 19.351], [7.567, 5.359, 19.775], [10.196, 3.625, 17.827], [0.585, 1.859, 23.492], [5.351, 4.964, 15.807], [5.835, 5.358, 23.49], [4.777, 5.146, 18.956], [2.294, 10.734, 17.856], [9.123, 5.483, 13.067], [2.364, 8.847, 11.376], [3.35, 6.714, 15.316], [8.808, 1.529, 13.13], [10.105, 5.398, 19.684], [6.395, 8.229, 12.105], [6.952, 1.452, 13.349], [3.483, 0.379, 15.324], [2.632, 2.675, 11.994], [8.933, 3.108, 15.484], [7.192, 8.77, 16.127], [5.017, 10.417, 17.688], [8.641, 7.267, 16.22], [3.788, 3.761, 14.12]]}, "run_times": ["melt and quench of 2 cells with the learned potential PET-MAD, 64 runs (158 atoms): 2,617 to 5,335 s each on 4 vCPUs (AMD EPYC, Intel Xeon).", "r²SCAN relaxation, 125 runs (158 atoms): 124 to 1,173 s each on 16 vCPUs (AMD EPYC, Intel Xeon).", "HSE06 single point, 4 runs (158 atoms): 615 to 832 s each on 16 vCPUs (Intel Xeon)."]}